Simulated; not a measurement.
{"formula": "NbMnIrGa", "space_group": "F-43m", "property": "Bader charges", "method": {"name": "r²SCAN, with Bader's analysis of the density", "program": "our DFT code", "known_error": "In our tests on over 100 crystals, our DFT code's and VASP's mean charges of an element differed by 0.01 e in the median, and by about 0.3 e at most, in perchlorates, where our DFT code's match a calculation with all the electrons."}, "notes": ["A Bader charge is not an oxidation state: in a salt it's usually smaller, and in an alloy it also counts how the atoms share the space.", "Our own script averages the atoms' charges, and gives any maximum of the density on a bond between two like atoms of a non-metal or metalloid to those atoms.", "Electrons between the atoms, as in an electride, count as an atom's unless the density has a maximum there.", "The values leave out spin–orbit coupling.", "The remaining notes are on the crystal's structure and ground state.", "r²SCAN can give a metal moments that are too large, or that the real one lacks, and can choose the wrong order."], "caution": "The crystal's structure or ground state is in some doubt; see the notes after the results.", "structure": {"cell": {"a": 6.213}, "sites": [["Nb", "4a", 0, 0, 0], ["Mn", "4c", 0.25, 0.25, 0.25], ["Ir", "4d", 0.75, 0.75, 0.75], ["Ga", "4b", 0.5, 0.5, 0.5]], "relaxed_in": "r²SCAN", "starting_structure": "a calculated one from the Open Quantum Materials Database"}, "values": {"mean_charges_e": {"Nb": 1.1, "Mn": 0.35, "Ir": -1.61, "Ga": 0.15}, "mean_basin_volumes_Å3": {"Nb": 13.5, "Mn": 11.9, "Ir": 21.2, "Ga": 13.2}}, "ground_state": {"method": "r²SCAN", "program": "our DFT code", "energy_above_hull_meV_per_atom": 121, "magnetic_order": "antiferromagnetic"}, "notes_on_the_results": {"notes": ["The remaining notes are on the crystal's structure and ground state.", "In its magnetic order, a distortion strains the crystal by up to 2.1%, which is averaged out in the structure that is given."]}, "run_times": {"this_property": ["Our DFT code, r²SCAN single point with Bader charges (8 atoms, 720 k-points, spin-polarised): 91 s on 4 vCPUs (Intel Xeon)."]}}